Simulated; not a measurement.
{"formula": "Ti4Co3Rh", "space_group": "R-3m", "property": "relaxed structure and formation energy", "method": {"name": "r²SCAN", "program": "dft", "known_error": "On magnetic metals in our tests, it missed measured formation enthalpies by 0.08 eV per atom and volumes by 2% on average. Its competing phases and elements may have used any of our builds. Put on one zero, their energies agreed within 0.13 meV per atom in nine of ten, but about one magnetic run in fifty ended in another state."}, "notes": ["A learned potential took the relaxation's first steps, and DFT finished it. No distortion of lower symmetry was looked for, except any that an order of spins or orbitals brings, so the crystal may be unstable against one.", "The hull is built from a list of measured and predicted phases of these elements, in the same method. Most of those were relaxed by a learned potential and then loosely by DFT, which in a few left the potential's cell as it was.", "In our tests the cohesive energies of 22 transition metals missed by 0.4 eV per atom on average, and a compound carries its elements' errors in proportion.", "The states at the Fermi level are averaged over about 0.1 eV.", "A label such as Ti1 counts that element's sites, in the structure's order.", "The formation energy is relative to ω-Ti (lower in r²SCAN than its usual form), ferromagnetic fcc Co (lower in r²SCAN than its usual form) and fcc Rh.", "Our list of phases has no other structure of this formula, so none was compared.", "r²SCAN puts the magnetic metals Cr, Fe and Co too low in energy beside many of their compounds, so one that has been made can seem unstable, most of all where that element is among its competing phases. In our tests, the formation energies of CoSb, Co₂P, Zr₂Co, HfCo₂, FeGe, FeSi and Cr₃Si lay about 0.1 to 0.2 eV per atom above measured ones, but those of Pt's alloys with Cr or Fe (CrPt₃, FePt, FePt₃ and Fe₃Pt) lay about as far below.", "r²SCAN can give a metal moments that are too large, or that the real one lacks, and can choose the wrong order."], "structure": {"cell": {"a": 4.266, "c": 20.938}, "sites": [["Ti", "6c", 0, 0, 0.1226], ["Ti", "6c", 0, 0, 0.3725], ["Co", "3a", 0, 0, 0], ["Co", "6c", 0, 0, 0.2502], ["Rh", "3b", 0, 0, 0.5]], "relaxed_in": "r²SCAN", "before_relaxation": {"source": "a calculated one from the Alexandria database", "space_group": "R-3m", "cell": {"a": 4.265, "c": 20.877}, "sites": [["Ti", "6c", 0, 0, 0.1218], ["Ti", "6c", 0, 0, 0.372], ["Co", "3a", 0, 0, 0], ["Co", "6c", 0, 0, 0.2499], ["Rh", "3b", 0, 0, 0.5]]}}, "values": {"formation_energy_eV_per_atom": -0.507, "energy_above_hull_meV_per_atom": 3, "cohesive_energy_eV_per_atom": 5.3, "band_gap_eV": 0.0, "states_at_fermi_level_per_eV_per_atom": 0.69, "unenhanced_sommerfeld_coefficient_mJ_per_K2_per_mol_of_atoms": 1.62, "density_g_per_cm3": 7.11, "volume_Å3_per_atom": 13.75, "magnetic_order": "ferromagnetic", "kind_of_order_is_decided_in_this_method": true, "net_moment_μB_per_formula_unit": 3.52, "dimensions_of_bonding": 3, "is_polar": false, "nearest_neighbours_Å": {"Ti–Co": 2.56, "Ti–Rh": 2.63}, "neighbours": {"Ti1": "5 Co (1 at 2.57, 3 at 2.60 and 1 at 2.67 Å), 3 Rh at 2.63 Å and 6 Ti (3 at 3.02 and 3 at 3.08 Å)", "Ti2": "7 Co (1 at 2.56, 3 at 2.60 and 3 at 2.63 Å), 1 Rh at 2.67 Å and 6 Ti (3 at 2.96 and 3 at 3.02 Å)", "Co1": "8 Ti (2 at 2.57 and 6 at 2.60 Å) and 6 Co at 3.02 Å", "Co2": "8 Ti at 2.56 to 2.67 Å, 3 Co at 3.02 Å and 3 Rh at 3.02 Å", "Rh": "8 Ti (6 at 2.63 and 2 at 2.67 Å) and 6 Co at 3.02 Å"}, "lowest_mixture_of_other_formulas": [{"formula": "TiCo", "space_group": "Pm-3m", "share_of_atoms": 0.75, "formation_energy_eV_per_atom": -0.408, "structure_is_from": "the Materials Project"}, {"formula": "TiRh", "space_group": "Cmcm", "share_of_atoms": 0.25, "formation_energy_eV_per_atom": -0.814, "structure_is_by_analogy": true}], "energy_above_that_mixture_meV_per_atom": 3}, "run_times": {"relaxation_and_ground_state": ["The learned potential PET-OMat, first guess at the structure, which DFT may not use (8 atoms): 12 s on 4 vCPUs (AMD EPYC).", "r²SCAN single point, 7 runs (8 atoms): from 8 s (108 k-points, spin-polarised) to 29 s (864 k-points, spin-polarised) on 4 vCPUs (AMD EPYC), summing to 1.8 min.", "r²SCAN single point, 10 runs (spin-polarised): from 10 s (16 atoms, 256 k-points, light settings) to 71 s (32 atoms, 200 k-points) on 16 vCPUs (AMD EPYC), summing to 4.2 min.", "r²SCAN relaxation, 3 runs (spin-polarised, 5 steps): from 12 s (8 atoms, 392 k-points) to 53 s (32 atoms, 84 k-points) on 16 vCPUs (AMD EPYC), summing to 86 s.", "r²SCAN single point with band energies (8 atoms, 864 k-points, bands at 213 k-points, spin-polarised): 18 s on 16 vCPUs (AMD EPYC).", "Together these used 1.7 vCPU-hours."]}}